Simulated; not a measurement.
{"formula": "NiPd5Se", "space_group": "P4/mmm", "property": "magnetocrystalline anisotropy and orbital moments", "method": {"name": "r²SCAN with spin–orbit coupling, in the projected form, by second variation, summed by tetrahedra", "program": "dft", "known_error": "On 20 ferromagnetic metals in our tests, given their measured structures and orders, it had the measured easy direction for 16 and the anisotropy constant within a factor of two for 10, but another order can reverse its sign. r²SCAN has no unique form for spins that can tilt. On 60 random magnets with small cells, in the DFT code but with smearing, older PAW data and coarser k-meshes, the spin–orbit part in its multicollinear form, which we trust less, differed from the projected form's by a median of 21%, and had the other sign for 6. In the projected form, second variation came within 10% of self-consistent runs for 56 of the 58 of those that had both."}, "notes": ["These values belong to the calculated collinear order, which may well not be the real one, and another order would have others.", "In the calculated order, spins are opposed in half of the Ni–Ni pairs at 3.94 Å and in all at 5.57 Å. The real crystal's pattern can be another.", "The anisotropy is for 0 K, and includes the dipolar energy. We haven't tested the orbital moments against measurements.", "An element's sites are numbered as they come in the structure.", "The remaining notes are on the crystal's structure and ground state.", "r²SCAN can give a metal moments that are too large, or that the real one lacks, and can choose the wrong order."], "caution": "The crystal's structure or ground state is in some doubt; see the notes after the results.", "structure": {"cell": {"a": 3.941, "c": 7.016}, "sites": [["Ni", "1a", 0, 0, 0], ["Pd", "1c", 0.5, 0.5, 0], ["Pd", "4i", 0, 0.5, 0.2682], ["Se", "1d", 0.5, 0.5, 0.5]], "relaxed_in": "r²SCAN", "starting_structure": "a calculated one from the Alexandria database"}, "values": {"anisotropy_constant_MJ_per_m3": 0.055, "anisotropy_energy_meV_per_magnetic_atom": 0.037, "easy_axis": "b", "hard_axis": "a", "direction_is_clear_of_the_k_point_error": true, "orbital_moments_μB": {"spins along b": {"Ni": 0.085, "Pd2": 0.013}, "spins along c": {"Ni": 0.084, "Pd2": 0.009}}}, "ground_state": {"method": "r²SCAN", "program": "dft", "energy_above_hull_meV_per_atom": 39, "magnetic_order": "antiferromagnetic", "kind_of_order_is_decided_in_this_method": false}, "notes_on_the_results": {"notes": ["Spin–orbit coupling is added to the collinear state by second variation. In r²SCAN the spin moments within atomic spheres are Ni ±1.42; Pd2 ±0.08 and 0.00 μB.", "The easiest direction is b. Spins along c cost 0.0373 meV per magnetic atom more, and along a, the hardest, 0.0613. The barrier between the first two is K = 0.055 MJ/m³, to within about 0.013 from the k-points and how they are summed. The order has less symmetry than the crystal, and this is for the domain whose spins are reversed by the shortest step along b and kept by that along a.", "In meV per magnetic atom, the energy along c less that along b is made of +0.047 from spin–orbit coupling in second variation with smearing, +0.000 from removing the smearing and −0.009 from the dipolar fields between the atoms (without a sample's shape). Half the change in each element's spin–orbit energy is Ni +0.053, Pd +0.000, Se −0.007. That splits what two elements cause together equally between them, and would add up to the first part if second order were exact.", "Orbital moments are means over a site's atoms, projected on orthogonalised (Löwdin) atomic orbitals, in second variation, and positive where parallel to the atom's spin.", "The dipolar part is summed over the spin density of the run without spin–orbit coupling. It leaves out each atom's field on itself, taking an atom to be all the points that lie nearest to it.", "In its projected form, r²SCAN sees the spin density only along the direction that is being tested, so a tilt of the spins away from that direction has no exchange field.", "The finest k-mesh has 2,000 points. The directions' energies are summed on it by tetrahedra, which have no smearing but converge more slowly with the k-mesh. The density, the spin and orbital moments and the elements' shares have a Gaussian smearing of 0.1 eV. The PAW data and the cutoff, of 528 eV, are the defaults of the DFT code.", "The remaining notes are on the crystal's structure and ground state.", "The magnetic order is undecided, since the lowest states are too close to rank with confidence.", "In its magnetic order, a distortion strains the crystal by up to 0.7% and shifts atoms by up to 0.02 Å, which is averaged out in the structure that is given."]}, "run_times": {"this_property": ["r²SCAN single point (14 atoms, 250 k-points, spin-polarised): 78 s on 8 vCPUs (Intel Xeon).", "NumPy and SciPy, dipolar sum over the spin density: 8 s on 8 vCPUs (Intel Xeon).", "r²SCAN single point with force-theorem magnetic anisotropy, continued from the converged state (14 atoms, 250 k-points, 2,000-point k-mesh for the non-self-consistent bands, spin-polarised): 9.8 min on 8 vCPUs (Intel Xeon).", "Together these used 90 vCPU-minutes."]}}